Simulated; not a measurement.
{"material": "Cr(110) on CaMoO₄(112) (scheelite structure)", "family": "metal films on oxides and halides", "design": {"metal": "Cr(110)", "substrate": "CaMoO4(112)"}, "interface": "Cr(110) on CaMoO₄(112) (scheelite structure)", "metal_structure": "bcc", "model": "A clean film on a clean face, at 0 K. It is strained to a common cell with at least six of its atoms to a layer, and never to a smaller one or a multiple of that, even where the two lattices match, so it usually meets the face at many different sites. The work of adhesion is the work to part them, or twice the metal's surface energy if that is less. The contact angle follows from it by the Young–Dupré equation.", "method": "r²SCAN+rVV10 with PAW at 450 eV, in our DFT code. The learned potential PET-MAD searched for the face's reconstruction and the film's placing, and DFT relaxed the lowest that it found, with the ceramic's lower half held and the film's outer layers rigid. There is no dipole correction. Each material's crystal and surface energy, and an insulator's band edges, were calculated once beforehand, and aren't among this design's timed runs.", "check_against_measurements": {"summary": "The work of adhesion was compared with published wetting, mostly read at second hand (Harding 1970, Ogino 1973, Li 1992, Gladkikh 2015, and others). Nearly all is of liquid drops, whose works were divided by 0.78, the median ratio of the liquids' measured tensions to the calculated surface energies. On 46 pairs, changes were 0.73 J/m² off, against 0.84 for predicting none, but changes of substrate alone were no better than predicting none, and Fe, Co and Ni on silica came out about 1 J/m² too low. So the least change is supported only for a change of metal. A single contact angle, fitted to all pairs, does better, at 0.60. Pairs that reacted in the laboratory were left out, though some are allowed here, such as Ti on MgO. The angle was not scored, and the height and the barrier are unchecked. Three pairs that were found later, on Y₂O₃ and BaTiO₃, were missed by 0.4 to 0.6 J/m², and leave those figures nearly as they are. Only 16 of the listed crystals were compared, so the rest are unchecked, as are films of Sb, Bi and compounds.", "properties": {"work of adhesion": {"bar": "missed, with an error in a change of 0.73 J/m² where at most 0.45 was allowed, and 73% of signs right where 80% were needed", "least_change_taken_as_resolved": "0.8 J/m²"}}, "failed": {"a work of adhesion's change between two substrates": "an error in a change of 0.68 J/m², against a bar of 0.45 and 0.60 for predicting no change"}}, "warnings": ["A barrier below about 1 eV may be no barrier at all, since r²SCAN's Fermi level stops near its own conduction edge, which lies up to 0.8 eV below HSE06's.", "This method makes chromium far too magnetic, with 2.4 to 2.8 μB inside test films and a lattice constant of 2.945 Å in our DFT code, and 2.7 μB and 2.950 Å for the crystal in VASP, against a measured 0.62 μB and 2.884 Å (as quoted by Harris-Lee et al. 2021, arXiv:2103.02532). Held nonmagnetic, in cells of other strains, its surface energy was a quarter higher, and its work to part about 0.1 J/m² higher on three oxides and 1.0 higher on one nitride. So its values needn't be real chromium's.", "The pair was screened for reactions by a potential with no spin, which can miss this metal's.", "There is no Hubbard U, and no spin unless the metal is a magnet, so electrons that pass to the oxide's cations are poorly described."], "work_of_adhesion_J_per_m2": 1.78, "work_to_part_J_per_m2": 1.78, "work_to_part_before_sides_relax_J_per_m2": 5.17, "work_to_part_by_PET_MAD_J_per_m2": 1.82, "given_back_as_sides_relax_J_per_m2": {"film": 0.13, "ceramic": 3.26}, "contact_angle_degrees": 116, "metal_surface_energy_J_per_m2": 3.13, "ceramic_surface_energy_mean_of_both_faces_J_per_m2": 0.8, "first_layer_above_highest_ceramic_atom_angstrom": 1.12, "first_layer_to_nearest_ceramic_atom": {"Cr–O": {"least_angstrom": 1.89, "mean_angstrom": 1.99, "film_atoms": 16, "film_atoms_near_the_least": 16, "near_means_within_angstrom": 0.35}, "Cr–Ca": {"least_angstrom": 2.92, "mean_angstrom": 3.55, "film_atoms": 16, "film_atoms_near_the_least": 4, "near_means_within_angstrom": 0.35}, "Cr–Mo": {"least_angstrom": 2.55, "mean_angstrom": 3.33, "film_atoms": 16, "film_atoms_near_the_least": 4, "near_means_within_angstrom": 0.35}}, "in_the_top_angstrom_of_a_cell_of_the_bare_face": "2 O", "area_angstrom2": 99.2, "film_principal_strains": [0.0567, -0.0431], "angle_as_laid_between_film_shortest_in_plane_bond_and_face_shortest_repeat_degrees": 20.0, "k_mesh": [3, 3, 1], "electron_barrier_with_HSE06_edges_eV": 0.59, "ceramic_HSE06_gap_on_its_mesh_eV": 4.86, "barrier_range_over_the_middle_atoms_eV": 1.27, "barrier_definition": "The bulk's HSE06 conduction edge, lined up on the electrostatic potential at the slab's middle atoms, less the slab's r²SCAN+rVV10 Fermi level. The range is the span of those atoms' line-ups. That span is between single sites of a thin, relaxed slab, and isn't the mean's error. In 173 test designs the innermost atoms alone moved the mean by at most about 0.25 eV.", "bulk_HSE06_and_r2SCAN_edges_seconds_on_16_CPUs": 61, "crystals": ["CaMoO₄ is indexed in I41/a, with a = 5.202 Å, c = 11.306 Å, as DFT relaxed it. It started from the Crystallography Open Database's entry 1570754, which PET-MAD relaxed first."], "structure_relaxed_by_PET_MAD": {"cell_angstrom": [[-7.357, 6.744, 0.0], [-7.357, -6.744, 0.0], [0.0, 0.0, 27.38]], "elements": ["O", "O", "O", "O", "O", "O", "O", "O", "Ca", "Ca", "Ca", "Ca", "Mo", "Mo", "Mo", "Mo", "O", "O", "O", "O", "O", "O", "O", "O", "O", "O", "O", "O", "O", "O", "O", "O", "Ca", "Ca", "Ca", "Ca", "Mo", "Mo", "Mo", "Mo", "O", "O", "O", "O", "O", "O", "O", "O", "O", "O", "O", "O", "O", "O", "O", "O", "Ca", "Ca", "Ca", "Ca", "Mo", "Mo", "Mo", "Mo", "O", "O", "O", "O", "O", "O", "O", "O", "Cr", "Cr", "Cr", "Cr", "Cr", "Cr", "Cr", "Cr", "Cr", "Cr", "Cr", "Cr", "Cr", "Cr", "Cr", "Cr", "Cr", "Cr", "Cr", "Cr", "Cr", "Cr", "Cr", "Cr", "Cr", "Cr", "Cr", "Cr", "Cr", "Cr", "Cr", "Cr", "Cr", "Cr", "Cr", "Cr", "Cr", "Cr", "Cr", "Cr", "Cr", "Cr", "Cr", "Cr", "Cr", "Cr", "Cr", "Cr", "Cr", "Cr", "Cr", "Cr", "Cr", "Cr", "Cr", "Cr", "Cr", "Cr", "Cr", "Cr", "Cr", "Cr", "Cr", "Cr"], "positions_angstrom": [[-9.052, -0.825, 5.5], [-1.695, -0.825, 5.5], [-8.756, -4.53, 6.372], [-8.756, 2.214, 6.372], [-6.949, 4.402, 6.59], [-6.949, -2.342, 6.59], [-5.829, 1.802, 6.787], [-5.829, -4.943, 6.787], [-13.003, -0.516, 7.315], [-5.646, -0.516, 7.315], [-3.587, 2.626, 7.288], [-10.944, 2.626, 7.288], [-9.242, -0.638, 7.173], [-1.885, -0.638, 7.173], [-7.3, -3.962, 7.171], [-7.3, 2.782, 7.171], [-3.403, 0.334, 7.366], [-10.76, 0.334, 7.366], [-9.671, -2.236, 7.869], [-9.671, 4.508, 7.869], [-7.758, 0.045, 7.966], [-0.401, 0.045, 7.966], [-5.136, 4.104, 8.541], [-5.136, -2.64, 8.541], [-7.632, -3.972, 8.938], [-7.632, 2.772, 8.938], [-5.15, 0.11, 9.483], [-12.507, 0.11, 9.483], [-3.348, 2.328, 9.581], [-10.704, 2.328, 9.581], [-9.581, -0.264, 10.025], [-2.224, -0.264, 10.025], [-9.196, -2.646, 10.274], [-9.196, 4.098, 10.274], [-7.357, -6.019, 10.274], [-7.357, 0.726, 10.274], [-5.518, 4.098, 10.274], [-5.518, -2.646, 10.274], [-3.678, 0.726, 10.274], [-11.035, 0.726, 10.274], [-6.967, 5.058, 10.528], [-6.967, -1.686, 10.528], [-5.817, 2.501, 11.017], [-5.817, -4.243, 11.017], [-11.462, -1.984, 11.13], [-4.105, -1.984, 11.13], [-8.748, -4.644, 12.076], [-8.748, 2.102, 12.076], [-3.81, 0.808, 12.091], [-11.166, 0.808, 12.091], [-8.924, -1.558, 12.448], [-8.924, 5.188, 12.448], [-6.732, 0.223, 12.585], [-14.088, 0.223, 12.585], [-6.133, 4.529, 13.816], [-6.133, -2.216, 13.815], [-6.263, 2.302, 13.276], [-6.261, -4.443, 13.276], [-11.158, -1.412, 13.288], [-3.801, -1.412, 13.288], [-9.907, -4.92, 13.477], [-9.906, 1.824, 13.478], [-7.545, -1.055, 13.519], [-7.545, 5.69, 13.519], [-3.944, 3.044, 13.928], [-11.301, 3.043, 13.929], [-3.55, 0.429, 14.756], [-10.906, 0.429, 14.756], [-8.335, -4.2, 14.711], [-8.335, 2.544, 14.711], [-9.114, -1.507, 14.889], [-9.114, 5.237, 14.889], [-13.284, -2.07, 15.877], [-16.836, 1.344, 15.804], [-17.889, 5.708, 16.098], [-14.287, 2.102, 16.115], [-15.234, 6.422, 15.888], [-11.618, 3.174, 15.861], [-19.79, 0.584, 16.031], [-16.073, -2.894, 16.08], [-21.644, 2.102, 16.115], [-17.889, -1.036, 16.098], [-18.975, 3.174, 15.861], [-15.234, -0.322, 15.888], [-16.072, 3.85, 16.08], [-12.434, 0.584, 16.032], [-13.284, 4.675, 15.878], [-9.48, 1.345, 15.804], [-20.23, 2.647, 17.846], [-16.6, -0.743, 17.95], [-17.482, 3.448, 17.849], [-13.792, 0.058, 17.879], [-14.717, 4.314, 17.834], [-11.076, 0.967, 17.898], [-19.325, -1.601, 17.851], [-22.951, 1.744, 17.954], [-14.717, -2.43, 17.834], [-18.433, 0.967, 17.898], [-19.325, 5.143, 17.851], [-15.594, 1.744, 17.954], [-16.6, 6.001, 17.95], [-12.873, 2.647, 17.846], [-21.148, 0.058, 17.878], [-17.482, -3.297, 17.849], [-13.342, -2.02, 19.797], [-17.02, 1.352, 19.797], [-17.94, 5.567, 19.797], [-14.262, 2.195, 19.797], [-15.181, 6.41, 19.797], [-11.503, 3.038, 19.797], [-19.779, 0.509, 19.797], [-16.101, -2.863, 19.797], [-21.618, 2.195, 19.797], [-17.94, -1.177, 19.797], [-18.86, 3.038, 19.797], [-15.181, -0.334, 19.797], [-16.101, 3.881, 19.797], [-12.423, 0.509, 19.797], [-13.342, 4.724, 19.797], [-9.664, 1.352, 19.797], [-20.239, 2.617, 21.88], [-16.561, -0.755, 21.88], [-17.48, 3.46, 21.88], [-13.802, 0.088, 21.88], [-14.722, 4.303, 21.88], [-11.043, 0.931, 21.88], [-19.32, -1.598, 21.88], [-22.998, 1.774, 21.88], [-14.722, -2.441, 21.88], [-18.4, 0.931, 21.88], [-19.32, 5.146, 21.88], [-15.641, 1.774, 21.88], [-16.561, 5.989, 21.88], [-12.882, 2.617, 21.88], [-21.159, 0.088, 21.88], [-17.48, -3.284, 21.88]]}, "structure_relaxed_by_DFT": {"cell_angstrom": [[-7.357, 6.744, 0.0], [-7.357, -6.744, 0.0], [0.0, 0.0, 27.38]], "elements": ["O", "O", "O", "O", "O", "O", "O", "O", "Ca", "Ca", "Ca", "Ca", "Mo", "Mo", "Mo", "Mo", "O", "O", "O", "O", "O", "O", "O", "O", "O", "O", "O", "O", "O", "O", "O", "O", "Ca", "Ca", "Ca", "Ca", "Mo", "Mo", "Mo", "Mo", "O", "O", "O", "O", "O", "O", "O", "O", "O", "O", "O", "O", "O", "O", "O", "O", "Ca", "Ca", "Ca", "Ca", "Mo", "Mo", "Mo", "Mo", "O", "O", "O", "O", "O", "O", "O", "O", "Cr", "Cr", "Cr", "Cr", "Cr", "Cr", "Cr", "Cr", "Cr", "Cr", "Cr", "Cr", "Cr", "Cr", "Cr", "Cr", "Cr", "Cr", "Cr", "Cr", "Cr", "Cr", "Cr", "Cr", "Cr", "Cr", "Cr", "Cr", "Cr", "Cr", "Cr", "Cr", "Cr", "Cr", "Cr", "Cr", "Cr", "Cr", "Cr", "Cr", "Cr", "Cr", "Cr", "Cr", "Cr", "Cr", "Cr", "Cr", "Cr", "Cr", "Cr", "Cr", "Cr", "Cr", "Cr", "Cr", "Cr", "Cr", "Cr", "Cr", "Cr", "Cr", "Cr", "Cr"], "positions_angstrom": [[-9.052, -0.825, 5.5], [-1.695, -0.825, 5.5], [-8.756, -4.53, 6.372], [-8.756, 2.214, 6.372], [-6.949, 4.402, 6.59], [-6.949, -2.342, 6.59], [-5.829, 1.802, 6.787], [-5.829, -4.943, 6.787], [-13.003, -0.516, 7.315], [-5.646, -0.516, 7.315], [-3.587, 2.626, 7.288], [-10.944, 2.626, 7.288], [-9.242, -0.638, 7.173], [-1.885, -0.638, 7.173], [-7.3, -3.962, 7.171], [-7.3, 2.782, 7.171], [-3.403, 0.334, 7.366], [-10.76, 0.334, 7.366], [-9.671, -2.236, 7.869], [-9.671, 4.508, 7.869], [-7.758, 0.045, 7.966], [-0.401, 0.045, 7.966], [-5.136, 4.104, 8.541], [-5.136, -2.64, 8.541], [-7.632, -3.972, 8.938], [-7.632, 2.772, 8.938], [-5.15, 0.11, 9.483], [-12.507, 0.11, 9.483], [-3.348, 2.328, 9.581], [-10.704, 2.328, 9.581], [-9.581, -0.264, 10.025], [-2.224, -0.264, 10.025], [-9.196, -2.646, 10.274], [-9.196, 4.098, 10.274], [-7.357, -6.019, 10.274], [-7.357, 0.726, 10.274], [-5.518, 4.098, 10.274], [-5.518, -2.646, 10.274], [-3.678, 0.726, 10.274], [-11.035, 0.726, 10.274], [-6.976, 5.045, 10.51], [-6.976, -1.699, 10.51], [-5.805, 2.497, 10.992], [-5.805, -4.248, 10.992], [-11.476, -1.966, 11.126], [-4.119, -1.966, 11.126], [-8.693, -4.612, 12.031], [-8.693, 2.132, 12.031], [-3.786, 0.827, 12.073], [-11.143, 0.827, 12.073], [-8.967, -1.535, 12.395], [-8.967, 5.21, 12.395], [-6.665, 0.182, 12.516], [-14.022, 0.182, 12.516], [-6.206, 4.482, 13.87], [-6.206, -2.262, 13.87], [-6.188, 2.254, 13.265], [-6.187, -4.49, 13.265], [-11.128, -1.435, 13.281], [-3.771, -1.435, 13.281], [-9.814, -4.972, 13.445], [-9.814, 1.772, 13.446], [-7.571, -1.04, 13.449], [-7.571, 5.705, 13.449], [-3.867, 3.007, 13.851], [-11.223, 3.007, 13.851], [-3.526, 0.405, 14.767], [-10.883, 0.405, 14.767], [-8.389, -4.186, 14.797], [-8.389, 2.558, 14.797], [-9.061, -1.491, 14.89], [-9.061, 5.254, 14.89], [-13.37, -1.923, 15.877], [-16.97, 1.421, 15.961], [-17.867, 5.695, 16.107], [-14.333, 2.113, 16.137], [-15.223, 6.43, 15.941], [-11.496, 3.184, 15.876], [-19.765, 0.617, 16.054], [-16.091, -2.846, 16.159], [-21.69, 2.113, 16.137], [-17.867, -1.049, 16.107], [-18.852, 3.184, 15.876], [-15.223, -0.314, 15.941], [-16.091, 3.898, 16.159], [-12.408, 0.617, 16.054], [-13.37, 4.821, 15.877], [-9.613, 1.421, 15.961], [-20.238, 2.675, 18.082], [-16.568, -0.703, 18.143], [-17.489, 3.504, 18.097], [-13.801, 0.113, 18.116], [-14.717, 4.364, 18.102], [-11.06, 0.979, 18.137], [-19.331, -1.567, 18.084], [-23.001, 1.802, 18.162], [-14.717, -2.38, 18.102], [-18.417, 0.979, 18.137], [-19.331, 5.178, 18.084], [-15.644, 1.802, 18.162], [-16.568, 6.042, 18.143], [-12.882, 2.675, 18.082], [-21.158, 0.113, 18.116], [-17.489, -3.241, 18.097], [-13.347, -1.977, 20.192], [-17.026, 1.395, 20.192], [-17.945, 5.61, 20.192], [-14.267, 2.238, 20.192], [-15.186, 6.453, 20.192], [-11.508, 3.081, 20.192], [-19.784, 0.552, 20.192], [-16.106, -2.82, 20.192], [-21.624, 2.238, 20.192], [-17.945, -1.134, 20.192], [-18.865, 3.081, 20.192], [-15.187, -0.291, 20.192], [-16.106, 3.924, 20.192], [-12.428, 0.552, 20.192], [-13.347, 4.767, 20.192], [-9.669, 1.395, 20.192], [-20.244, 2.66, 22.274], [-16.566, -0.712, 22.274], [-17.486, 3.503, 22.274], [-13.807, 0.13, 22.274], [-14.727, 4.346, 22.274], [-11.048, 0.974, 22.274], [-19.325, -1.556, 22.274], [-23.003, 1.817, 22.274], [-14.727, -2.399, 22.274], [-18.405, 0.974, 22.274], [-19.325, 5.189, 22.274], [-15.646, 1.817, 22.274], [-16.566, 6.032, 22.274], [-12.888, 2.66, 22.274], [-21.164, 0.13, 22.274], [-17.486, -3.242, 22.274]]}, "notes_on_the_results": {"warnings": ["The ceramic itself would cleave for less than the work of adhesion, at 1.61 J/m²."]}, "run_times": ["search of a film's placings with PET-MAD (136 atoms): 311 s on 16 vCPUs (AMD EPYC).", "r²SCAN+rVV10 relaxation of a slab in our DFT code (136 atoms): 994 s on 60 vCPUs (AMD EPYC).", "r²SCAN+rVV10 relaxation of a slab in our DFT code, 6 runs (64 to 72 atoms): 74 to 962 s each on 16 vCPUs (AMD EPYC, Intel Xeon).", "r²SCAN+rVV10 levels of a slab in our DFT code (136 atoms): 206 s on 60 vCPUs (AMD EPYC)."]}